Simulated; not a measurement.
{"formula": "V4Cr3Fe", "space_group": "P4/mmm", "property": "magnetic ordering temperature, exchange couplings and magnons", "method": {"name": "r²SCAN linear response, with a classical Monte Carlo", "program": "The DFT code and UppASD 6.0.2"}, "notes": ["The spins are turned slightly, with all the electrons free to relax, and the energy is mapped on E = −Σ J e·e over pairs of unit vectors, so a positive J favours parallel spins.", "The Curie–Weiss temperature is much rougher than an ordering temperature, and can have the wrong sign where couplings compete.", "A coupling's neighbours are the number of such pairs that an atom of its first site has, on average.", "An element's sites are numbered as they come in the structure.", "The remaining notes are on the crystal's structure and ground state.", "r²SCAN puts the magnetic metals Cr, Fe and Co too low in energy beside many of their compounds, so one that has been made can seem unstable, most of all where that element is among its competing phases.", "r²SCAN can give a metal moments that are too large, or that the real one lacks, and can choose the wrong order."], "caution": "Some of these results are doubtful; see the notes after them.", "values": {"curie_temperature_K": 1490, "mean_field_temperature_K": 2170, "curie_weiss_temperature_K": -4920, "model_keeps_the_order": true, "magnon_bandwidth_meV": 751, "spin_wave_stiffness_meV_Å2": 4660, "exchange_stiffness_pJ_per_m": 26, "mean_spins_with_what_they_induce_μB": {"V": 1.39, "Cr1": 1.76, "Cr2": 1.78, "Cr3": 1.73, "Fe": 1.73}, "chief_couplings": [{"pair": "V–Cr1", "distance_Å": 2.54, "neighbours": 2, "spins": "opposed", "J_meV": -103.5}, {"pair": "V–Cr3", "distance_Å": 2.54, "neighbours": 2, "spins": "opposed", "J_meV": -95.6}, {"pair": "V–Cr2", "distance_Å": 2.54, "neighbours": 2, "spins": "opposed", "J_meV": -99.0}, {"pair": "V–Fe", "distance_Å": 2.54, "neighbours": 2, "spins": "opposed", "J_meV": -85.7}, {"pair": "V–V", "distance_Å": 2.93, "neighbours": 5, "spins": "parallel", "J_meV": -35.6}, {"pair": "V–V", "distance_Å": 2.93, "neighbours": 1, "spins": "parallel", "J_meV": -25.2}, {"pair": "V–V", "distance_Å": 4.15, "neighbours": 6, "spins": "parallel", "J_meV": -10.9}, {"pair": "V–V", "distance_Å": 4.15, "neighbours": 6, "spins": "parallel", "J_meV": -4.7}, {"pair": "Cr1–Cr2", "distance_Å": 2.93, "neighbours": 2, "spins": "parallel", "J_meV": -17.9}, {"pair": "Fe–Fe", "distance_Å": 4.15, "neighbours": 4, "spins": "parallel", "J_meV": -28.2}]}, "structure": {"cell": {"a": 4.147, "c": 5.864}, "sites": [["V", "4i", 0, 0.5, 0.2496], ["Cr", "1a", 0, 0, 0], ["Cr", "1b", 0, 0, 0.5], ["Cr", "1c", 0.5, 0.5, 0], ["Fe", "1d", 0.5, 0.5, 0.5]], "relaxed_in": "r²SCAN", "starting_structure": "a calculated one from the Alexandria database"}, "ground_state": {"method": "r²SCAN", "program": "dft", "energy_above_hull_meV_per_atom": 4, "magnetic_order": "ferrimagnetic"}, "notes_on_the_results": {"notes": ["In this calculation it is a metal.", "All of one atom's couplings add up to: V +514, Cr1 +675, Cr2 +640, Cr3 +591, Fe +445 meV. In such a sum each counts as positive where it favours this order. The model fades them out between 12 and 24 Å, and each sum is of the faded ones, though the chief couplings are given whole. Couplings that aren't listed change these sums markedly. In the model, parallel spins lie 927 meV per spin above this order, with the structure held.", "In the model this order is stable against every small turn, so no spiral, canting or other order lies lower.", "Couplings that oppose this order cancel 44% of those that favour it. The Monte Carlo's figure is sensitive to errors in that share. In a ferrimagnet the Curie–Weiss temperature describes only the susceptibility far above the transition, and says little about the transition itself.", "The magnons are from linear spin-wave theory without anisotropy. The higher magnons would be broadened by the electrons' spin flips.", "The response is on a k-mesh of 864 points, with a smearing of 0.1 eV.", "A metal's distant couplings converge slowly. In our test on 142 metals of up to 16 atoms, by the force theorem, a k-mesh 1.5 times as fine, with the couplings faded out by 36 Å, changed the mean-field temperature by a median 1%. It changed those stiffnesses and magnon speeds that we would give as values by a median 3%, and one in ten by over 14%, and it reversed the order's stability against small turns in 9 of the metals."]}, "run_times": {"this_property": ["r²SCAN single point (8 atoms, 150 k-points, spin-polarised, light settings): 9 s on 4 vCPUs (AMD EPYC).", "r²SCAN single point with exchange couplings (8 atoms, 864 k-points, spin-polarised): 34 min on 4 vCPUs (Intel Xeon).", "UppASD, classical Heisenberg Monte Carlo temperature scan with the model's ground state and spin waves (8 spins and 18,488 couplings per cell, supercells of some thousands of spins): 17 min on 4 vCPUs (AMD EPYC).", "Together these used 3.4 vCPU-hours."]}}